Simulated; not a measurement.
{"property": "formation energy and charge levels of a defect in a 2D semiconductor or insulator", "host": "monolayer MoS₂ (2H) under 4% biaxial tension", "formula": "MoS2", "defect": "an adatom of Na", "symbol": "Na_ad", "series": ["Adatoms on monolayer MoS₂ under 4% biaxial tension, with what is put in changing", "Na_ad in monolayer MoS₂, with the biaxial strain changing"], "method": "Plane-wave PAW DFT in our DFT code, on a free-standing monolayer that repeats only in its plane, with no symmetry and no vibrations. r²SCAN+rVV10 made 79 rough relaxations in a cell of 48 sites at one k-point, from different sites, remade bonds, random moves and net spins, and from the lowest neutral shapes among 120 relaxations in a learned potential. The search had no starts from the learned potential PET-MAD. In 3,051 other cases its starts gave a neutral form over 0.1 eV (4% of a typical gap) below the other first starts' in 1.0%, and such a form of another defect in 2.4%. That test covered only neutral states. r²SCAN+rVV10 relaxed the lowest few at each charge in the main cell of 108 sites at Γ, and HSE06, which has no dispersion here, relaxed the lowest few of those, and each charge's shape at the next. r²SCAN+rVV10 also tried HSE06's lowest. rev-vdW-DF2 relaxed only r²SCAN+rVV10's lowest, or failing that HSE06's. Each of these three functionals has its own lattice, which is strained and held. Forces were brought under 0.025 eV/Å. The charges from −2 to +2 were tried. The screened hybrid is a single point on HSE06's structure. It is r²SCAN with a share of exact exchange that follows the sheet's calculated screening, from 5% at short range to 100% at long range. Spin–orbit coupling is only in the values that name it, which are single points with any moment along the normal. Each listed charge's lowest state in the main cell was tested by our DFT code's search for lower electronic states. A charged cell is corrected to a lone defect by our own form of the dielectric-slab correction (after Komsa and others, Phys. Rev. X 4, 031044), with r²SCAN+rVV10's static polarisabilities and the far atoms' potentials.", "lab_check_and_known_error": "This kind missed its lab check for levels, sites and ionisation energies, and passed it for the type of doping. The levels were measured by tunnelling in Mo and W dichalcogenides on substrates, while these sheets are free, and are themselves uncertain by 0.1 to 0.35 eV. With spin–orbit shifts added, HSE06's one-electron levels missed 21 measured depths by 0.30 eV on average (14% of the gap, against a mark of 10%), mostly by being shallower, and ordered 87% of clearly different pairs rightly. Its charge transition levels missed 12 by 0.29 eV (15%), the screened hybrid's by 0.27 (14%), and both ordered only 55% rightly. HSE06 had the measured type of doping in 24 of 26 cases, and the site, shape or spin in 10 of 14, some of them measured on thicker crystals, and two hosts' ionisation energies missed by 3% on average. Before doubtful measurements were set aside those were 25 of 29, 10 of 15 and, for three hosts, 6%. No formation energy was checked against a measurement. In r²SCAN+rVV10, and mostly in Mo and W dichalcogenides, a cell about twice as large moved formation energies and levels by 0.02 eV on average (under 1% of the mean energy or gap), though a shallow carrier's can move by 0.2. In that functional VASP repeated 49 formation energies to 0.02 eV on average (0.7% of their mean size), and 99 levels to under 0.01 eV (0.3% of the gap). In 59 cases from across this kind, a search with three times the starts found an HSE06 state that was over 0.1 eV lower (4% of a typical gap) at 10 of 195 charges, by up to 0.85 eV, though at none in a Mo or W dichalcogenide.", "definitions": "A defect counts as named while its guests stay near their sites and no other atom leaves its own by most of a bond. Other defects of the same atoms, such as swaps, weren't searched in full. Charge transition levels are thermodynamic, between the lowest shapes and spins found at each charge, and include the weakly screened energy of charging a sheet in vacuum. Of the band gaps, only the screened hybrid's and G₀W₀'s have that energy too, so a level just beyond another method's edge (a negative depth) can be inside a free sheet's gap. The screened hybrid's depths can be a few tenths of an eV too large, as its gap is mostly wider than G₀W₀'s and lacks spin–orbit coupling. A substrate or a dielectric would narrow the gap, and make donors and acceptors shallower. A carrier spreads over the cell if its mean weight on the outer half of the atoms is over 60% of that on all. A charge that is only such a carrier isn't counted, and a method that doesn't hold a charge has no value for its levels. A defect that is positive at mid-gap acts as a donor, and one that is negative as an acceptor, while a neutral one may still be a deep trap. There two charges are given where a level lies within 0.1 eV, and a neutral defect's spread carrier counts as given up. The screening length is 2π times the in-plane polarisability. One-electron levels are Kohn–Sham eigenvalues above that method's valence band, aligned by the far atoms with no charge correction. They're among the ten bands on either side of the last filled one, less those that spread over the cell. Without spin or spin–orbit coupling each holds two electrons. HSE06's solid reservoirs have r²SCAN+rVV10's cells, which are scaled to its own minimum unless they hold layers, chains or molecules. In a limit that is rich in one of the host's elements, the monolayer sets the other's, and no further compound is considered. A method in which the monolayer is unstable against its elements has no such limits. Heights count from the bent sheet, and nearest atoms are in Å from the defect's middle, with z along the normal. Moments are Hirshfeld's. A small v is a vacancy.", "notes": ["At the charge +2, r²SCAN+rVV10 didn't hold a further hole at the defect.", "At the charge -1, r²SCAN+rVV10 didn't hold a further electron at the defect.", "At the charge -2, r²SCAN+rVV10 didn't hold a further electron at the defect."], "host_values": {"lattice_constants_Å": {"HSE06": [3.276], "r²SCAN+rVV10": [3.299], "rev-vdW-DF2": [3.297]}, "bonds_in_HSE06_Å": {"Mo–S": [2.42]}, "band_gap_eV": {"HSE06": 1.29, "screened hybrid": 1.76, "r²SCAN+rVV10": 0.88, "rev-vdW-DF2": 0.9, "r²SCAN+rVV10 with spin–orbit coupling": 0.88}, "valence_band_from_the_vacuum_eV": {"HSE06": -6.16, "screened hybrid": -6.36, "r²SCAN+rVV10": -5.9, "rev-vdW-DF2": -5.94, "r²SCAN+rVV10 with spin–orbit coupling": -5.9}, "static_screening_length_in_r²SCAN+rVV10_Å": 46.4, "formation_energy_eV_per_formula_unit": {"HSE06": -2.77, "r²SCAN+rVV10": -2.63, "rev-vdW-DF2": -2.54}}, "formation_energy_when_neutral_eV": {"caution": "Some of these results are doubtful; see the notes after them.", "from bcc Na": {"HSE06": -0.92, "r²SCAN+rVV10": -1.12, "rev-vdW-DF2": -0.89}, "notes_on_the_results": {"caution": ["A carrier spreads over the cell, so this value depends on the cell's size. In r²SCAN+rVV10 it moves by +0.25 eV from Γ to the zone's boundary."]}}, "energy_released_as_the_free_neutral_atom_joins_the_sheet_eV": {"HSE06": 1.97, "r²SCAN+rVV10": 2.26, "rev-vdW-DF2": 1.91}, "charge_with_the_Fermi_level_at_mid_gap": {"HSE06": "+1", "screened hybrid": "+1", "r²SCAN+rVV10": "+1", "rev-vdW-DF2": "+1"}, "charges_stable_within_the_gap": {"HSE06": [1, 0], "screened hybrid": [1, 0]}, "charge_transition_levels": [{"transition": "(+1/0)", "caution": "Some of these results are doubtful; see the notes after them.", "from_the_vacuum_eV": {"HSE06": -5.31, "screened hybrid": -5.27, "r²SCAN+rVV10": -5.39, "rev-vdW-DF2": -5.38, "r²SCAN+rVV10 with spin–orbit coupling": -5.39}, "above_the_valence_band_eV": {"HSE06": 0.84, "screened hybrid": 1.09, "r²SCAN+rVV10": 0.51, "rev-vdW-DF2": 0.56, "r²SCAN+rVV10 with spin–orbit coupling": 0.51}, "below_the_conduction_band_eV": {"HSE06": 0.45, "screened hybrid": 0.67, "r²SCAN+rVV10": 0.37, "rev-vdW-DF2": 0.34, "r²SCAN+rVV10 with spin–orbit coupling": 0.36}, "notes_on_the_results": {"caution": ["A carrier spreads over the cell, so this is a shallow, band-like level whose depth is mostly set by the cell's size, above all in the screened hybrid. In r²SCAN+rVV10 it moves by +0.25 eV from Γ to the zone's boundary."]}}], "agreement_of_the_methods": "HSE06, r²SCAN+rVV10 and rev-vdW-DF2 agree on the sign of the formation energy from the elements, and span 0.23 eV, or 21% of the largest. HSE06, screened hybrid, r²SCAN+rVV10 and rev-vdW-DF2 agree on its charge at mid-gap. From the vacuum, the 4 functionals' (+1/0) levels span 0.12 eV, or 9% of HSE06's gap.", "states": [{"charge": 1, "method": "HSE06", "net_spin_μB": 0, "structure": "One Na lies 2.11 Å beyond the sheet's outer plane of atoms, in line with a site of Mo along the normal, with 3 S at 2.85 Å and 1 Mo at 3.62 Å.", "Bader_charges_e": ["Na +0.92"], "one_electron_levels_in_the_gap_eV": {"HSE06": [], "r²SCAN+rVV10 with spin–orbit coupling": []}, "charge_correction_eV": 0.96, "nearest_atoms": ["Na 0.00 0.00 3.64", "S 1.65 -0.95 1.52", "S -1.65 -0.95 1.52", "S 0.00 1.91 1.52", "Mo 0.00 0.00 0.01"], "next_states_found": [{"higher_by_eV": {"HSE06": 0.03}, "net_spin_μB": 0, "structure": "One Na lies 2.13 Å beyond the sheet's outer plane of atoms, in a hollow, with 3 S at 2.85 Å."}]}, {"charge": 0, "method": "HSE06", "net_spin_μB": 1, "structure": "One Na lies 2.01 Å beyond the sheet's outer plane of atoms, in line with a site of Mo along the normal, with 3 S at 2.78 Å and 1 Mo at 3.52 Å.", "largest_moments_μB": ["Mo 0.14", "Mo 0.09", "Mo 0.09", "Mo 0.09", "Mo -0.09", "Mo -0.09", "Mo -0.09"], "Bader_charges_e": ["Na +0.90"], "electrons_spread_over_the_cell": 1, "one_electron_levels_in_the_gap_eV": {"HSE06": [], "r²SCAN+rVV10 with spin–orbit coupling": []}, "nearest_atoms": ["Na 0.00 0.00 3.52", "S 0.00 1.91 1.50", "S 1.65 -0.96 1.50", "S -1.66 -0.96 1.50", "Mo 0.00 0.00 0.00"], "next_states_found": [{"higher_by_eV": {"HSE06": 0.03}, "net_spin_μB": 1, "structure": "One Na lies 2.01 Å beyond the sheet's outer plane of atoms, in a hollow, with 3 S at 2.78 Å."}]}], "lowest_neutral_shapes_of_the_search": [{"method": "r²SCAN+rVV10, roughly, in the small cell", "above_the_lowest_eV": 0.0, "net_spin_μB": 1, "structure": "One Na lies 1.96 Å beyond the sheet's outer plane of atoms, in line with a site of Mo along the normal, with 3 S at 2.76 Å and 1 Mo at 3.48 Å."}, {"method": "r²SCAN+rVV10, roughly, in the small cell", "above_the_lowest_eV": 0.03, "net_spin_μB": 1, "structure": "One Na lies 1.96 Å beyond the sheet's outer plane of atoms, in a hollow, with 3 S at 2.75 (×2) and 2.76 Å."}], "run_times": ["r²SCAN+rVV10 single point in our DFT code (48 atoms): 20 s on 4 vCPUs (AMD EPYC).", "r²SCAN+rVV10 rough relaxations of the search, up to eight in turn, in our DFT code, 15 runs (49 atoms): 51 to 7,097 s each on 4 vCPUs (AMD EPYC 9755).", "relaxations with a learned potential, and not DFT (49 atoms): 7 s on one shared H100.", "r²SCAN+rVV10 single point in our DFT code, 4 runs (108 to 109 atoms): 23 to 138 s each on 16 vCPUs (AMD EPYC, AMD EPYC 9755).", "r²SCAN+rVV10 relaxation in our DFT code, 8 runs (109 atoms): 75 to 1,538 s each on 16 vCPUs (AMD EPYC 9755).", "HSE06 single point in our DFT code (108 atoms): 11 s on one H200.", "HSE06 relaxation in our DFT code, 4 runs (109 atoms): 11 to 20 s each on one H100.", "HSE06 search for a lower electronic state in our DFT code, 4 runs (109 atoms): 39 to 85 s each on one H100.", "r²SCAN+rVV10 search for a lower electronic state in our DFT code, 4 runs (109 atoms): 510 to 1,199 s each on 16 vCPUs (AMD EPYC 9755).", "screened hybrid single point in our DFT code (108 atoms): 22 s on one H200.", "screened hybrid single point with a search for a lower electronic state in our DFT code, 2 runs (109 atoms): 31 to 173 s each on one H100.", "rev-vdW-DF2 single point in our DFT code (108 atoms): 31 s on 16 vCPUs (AMD EPYC).", "rev-vdW-DF2 relaxation with a search for a lower electronic state in our DFT code, 2 runs (109 atoms): 113 to 194 s each on 16 vCPUs (AMD EPYC 9755, Intel Xeon 6975P-C).", "r²SCAN+rVV10 spin–orbit single point in our DFT code (108 atoms): 16 s on one H200.", "r²SCAN+rVV10 spin–orbit single point with a search for a lower electronic state in our DFT code, 2 runs (109 atoms): 16 to 93 s each on one H100."]}